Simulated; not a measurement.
{"title": "A matched pair for the selective deposition of Mo: MoCl₅, with toluidine as the inhibitor, on TiN(100) and on SiO₂", "precursor": "MoCl₅ [molybdenum pentachloride]", "inhibitor": "toluidine [p-toluidine]", "series": ["Selective deposition: MoCl₅ [molybdenum pentachloride], after each inhibitor, on two surfaces. The first is bare TiN(100), and the second is amorphous SiO₂ with 4.1 OH per nm²"], "method": "Plane-wave PAW DFT, on periodic slabs. Learned potentials quenched any glass and proposed the poses and paths, and r²SCAN+rVV10 refined the lowest, so it gives the structures, bond lengths and charges. The other functionals' energies are single points on those structures, with hybrids only where the slab has a gap. A lower pose or path may exist, and only a few sorts of first reaction were searched. On a layer those were up to three sorts at what is left of the surface, and one attack on the inhibitor.", "known_errors": "Such calculations failed our test of whether they predict a measured selectivity. A kinetic rule, which we fixed beforehand, turned their energies into a call of growth on one surface, on the other, or with no selectivity. It was right for 22 of 50 published cases (44%), where always saying “no selectivity” is right for 25. Of the 25 selective cases it got 6 and had 3 backwards, and it called 9 of the other 25 selective. Where all the functionals agreed it was right for 19 of 38. On 24 further cases it got 11, as does that same guess. This tests the slabs, the energies and that rule together, and says nothing of any one energy's accuracy. The simpler comparisons of rates that are given here weren't tested themselves, and neither they nor the methods' agreement should be read as a forecast of whether or where a film grows. Each surface is one small, ideal patch, which is taken to stay as it is. A rate is that of the most reactive site that was found, however scarce, so a face with few such sites can seem as reactive as one with many. Steps, grain boundaries, dirt, later reactions, the precursor's decomposition in the gas and the growth of nuclei are left out, so a ratio of first steps' rates isn't a film's selectivity. This method's transition states missed our check against measurements: r²SCAN+rVV10 put 18 of 19, mostly of small molecules on silicon and metals, lower against the gas than experiments do, and was off by 0.38 eV on average (76% of their mean size, or 3.7 decades in a rate at 250 °C), and rev-vdW-DF2 by 0.30 eV (59%). A second check judged r²SCAN+rVV10's mean errors by pass marks that we fixed beforehand. Its measurements are mostly of small molecules, and its desorptions mostly of weakly bound ones, near 200 K. The 55 free-energy barriers to desorption from metals were 22% off, mostly too high, which passes, but is no better than guessing one value for all (rev-vdW-DF2 was 30% off, mostly too low, and misses). Without Au and Ag r²SCAN+rVV10's error is 32%, which would miss. The 31 on bare oxides and graphite were 18% off, which passes (rev-vdW-DF2 was 29% off, and misses). The 20 prefactors of desorption were 1.5 decades off, mostly too high, which only just passes, but is no better than guessing one value for all. The 16 free-energy barriers to a first reaction on metals were 26% off, mostly too low, which misses (rev-vdW-DF2 was 26% off, mostly too low, and misses). The 14 free-energy barriers to a layer's decomposition on metals were 51% off, mostly too high, which misses, and is no better than guessing one value for all (rev-vdW-DF2 was 50% off, and misses). The worst was four times too high, in a perfect layer that left its fragments no free site, and 3 more layers gave no value. The 10 chances that a precursor reacts at a collision were 4.2 decades off, too high in 8, which misses, and is no better than guessing one value for all (rev-vdW-DF2 was 4.0 decades off, too high in 8, and misses). About half of those references are our estimates from the dose that saturates a face, whereas the calculation is for its best site. The 12 chances that H₂ or CH₄ reacts at a collision with a metal were 1.6 decades off, too high in 12, which passes (rev-vdW-DF2 was 1.0 decades off, too high in 10, and passes). The 43 full layers' densities were 27% off, which misses. On metals the outcome was right for 42 of 43 molecules that react on heating, and 18 of 27 that leave whole, which misses. Another 5 of its slowest cases hadn't ended. No rate was checked for a precursor of Mo, Ru or Hf, on a native oxide, or for any precursor on a layer. The SiO₂ slab isn't in its lowest form. The values here count from the slab as it was prepared, unless they say otherwise.", "definitions": "Energies are electronic ones, in eV, with no zero-point term. A binding energy, a top and a reaction energy count from the surface and the molecule apart, and are negative where they lie lower. A reaction's top is its highest saddle, or what stands in for one, and its products may lie higher still. Its barrier is that top above the whole molecule's bound state, as it's given. No barrier was searched between that state and the gas or a path's start, so the desorption barrier is taken as the binding's size. A reaction's values are those of the site where its path was followed, and its product may lie lower at another. A table of the fastest reaction's rates takes each method's own fastest at each temperature. But on a layer each reaction's way in from the gas was followed too, and gives the top where it's the harder step. A star marks what is bound to the surface, and ·H a molecule or ligand that has taken up a hydrogen.", "rates": {"about": "Rates are by transition-state theory, from each named method's energies on r²SCAN+rVV10's structures, with a value for each temperature. The spread is the range of the methods' logarithms. rev-vdW-DF2 and optB88-vdW are close kin, so their agreement shows little. Gases are ideal, with their translation, rigid rotation, symmetry number and spin. Calculated vibrations are r²SCAN+rVV10's harmonic ones, of the whole molecule and of the surface's light atoms that it engages. A small imaginary one counts as real, and any under 50 cm⁻¹ is raised to that. Vibrations from the clean face are r²SCAN+rVV10's harmonic ones for the same sort of state without the inhibitor, so they leave out any entropy that crowding takes. Estimated vibrations come from a rule of ours, which turns a gas's rigid motions into soft vibrations and is fitted to calculated ones, so their prefactors are only typical ones. On 919 calculated states, most of them outside that fit, it misses the free energy's thermal part by 12% on average (about 13-fold in a rate at 280 °C), and by far more with bulky ligands, so it's shifted to match a like calculated state where there is one. Every site is taken to cover 0.2 nm², to match the calculated one, to ignore its neighbours and to trap each molecule that strikes it while it's empty. Desorption follows from that by detailed balance. “At once” marks a constant over kT/h, about 10¹³ s⁻¹, where this theory fails and no spread is given. A reaction's rate is how fast an unreacted site is converted for good, if that were its only reaction. A product can fall back until its by-product leaves, or until a further step uses it up, which is assumed to take a second. Only the time that a site spends unreacted is counted, so a rate can exceed that step's. An H atom that splits off an arriving molecule on a metal is assumed not to return. The rate includes the wait for a molecule, so it can't exceed the collisions, and methods that all reach that limit may still differ on the barrier. Tunnelling, other conformers and a weakly bound molecule's free gliding are left out, so the spread isn't the whole error. These are single steps on an ideal face, and not rates of growth.", "celsius": [250, 400, 550], "pressures_Pa": {"precursor": 10, "inhibitor": 100}}, "surfaces": {"TiN(100)": {"is": "bare TiN(100)", "work_function_eV": {"r²SCAN+rVV10": 2.79}}, "SiO₂": {"is": "amorphous SiO₂ with 4.1 OH per nm²", "note": "This is one patch of 1.5 nm² of one glass, whose sites differ from each other and from other patches'. It has strained small rings, and hollows about 5 Å deep.", "slab's_band_edges_from_the_vacuum_eV": {"r²SCAN+rVV10": {"highest_filled": -8.15, "lowest_empty": -1.93}, "HSE06-D3(BJ)": {"highest_filled": -9.09, "lowest_empty": -1.75}}}}, "precursor_on_the_clean_surfaces": {"TiN(100)": {"cell": "1.16 nm², 104 atoms before the gas, 3×3 k-points and 510 eV", "whole_molecule": {"held_by": "4 bonds between its Cl and the face's Ti and 1 bond between its Mo and the face's N", "shortest_distances_Å": {"its Cl to the face's Ti": 2.42, "its Mo to the face's N": 2.23}, "its_most_stretched_bond": "Mo–Cl, by 10%", "bader_charge_of_the_bound_molecule_e": -1.43, "binding_energy_eV": {"r²SCAN+rVV10": -6.57, "rev-vdW-DF2": -5.69, "optB88-vdW": -5.89, "spread": "0.88 eV (13%)"}, "vibrations": "calculated", "desorption": {"log10_prefactor_per_second_at_400_C": 18.9, "log10_rate_constant_per_second": {"r²SCAN+rVV10": [-43.1, -29.3, -20.5], "rev-vdW-DF2": [-34.6, -22.7, -15.1], "optB88-vdW": [-36.6, -24.2, -16.4], "spread": [8.5, 6.6, 5.4]}}}, "fastest_reaction_by_r²SCAN+rVV10_at_400_C": {"equation": "MoCl₅ → MoCl₄* + Cl*", "doubts": ["Some of these results are doubtful; see the notes after them."], "sort": "scission of its Mo–Cl bond", "lengths_at_its_top_Å": {"Mo–Cl, parting": 3.46}, "bader_charge_of_the_gas's_atoms_at_its_end_e": -1.78, "reaction_energy_eV": {"r²SCAN+rVV10": -6.79, "rev-vdW-DF2": -5.97, "optB88-vdW": -6.19, "spread": "0.82 eV (12%)"}, "vibrations": "calculated", "log10_prefactor_per_second_at_400_C": 12.8, "notes_on_the_results": {"doubts": ["By r²SCAN+rVV10 at 400 °C its product mostly falls back, so its rate rests on the assumed further step, and would be higher if that is quicker."]}}}, "SiO₂": {"cell": "1.45 nm², 101 atoms before the gas, 1×1 k-points and 540 eV", "whole_molecule": {"held_by": "1 bond between its Mo and the face's O and 1 hydrogen bond between its Cl and the face's H", "shortest_distances_Å": {"its Mo to the face's O": 2.28, "its Cl to the face's H": 2.11}, "bader_charge_of_the_bound_molecule_e": -0.04, "binding_energy_eV": {"r²SCAN+rVV10": -1.08, "rev-vdW-DF2": -0.9, "optB88-vdW": -1.18, "HSE06-D3(BJ)": -1.15, "spread": "0.28 eV (26%)"}, "vibrations": "calculated", "desorption": {"log10_prefactor_per_second_at_400_C": 17.6, "log10_rate_constant_per_second": {"r²SCAN+rVV10": [8.3, 10.4, 11.7], "rev-vdW-DF2": [10.0, 11.7, 12.8], "optB88-vdW": [7.4, 9.7, 11.1], "HSE06-D3(BJ)": [7.6, 9.9, 11.3], "spread": [2.6, 2.0, 1.7]}}}, "fastest_reaction_by_r²SCAN+rVV10_at_400_C": {"equation": "O–H* + MoCl₅ → O–MoCl₄* + HCl", "doubts": ["Some of these results are doubtful; see the notes after them."], "sort": "exchange of its Cl with the face's O–H", "lengths_at_its_top_Å": {"O–H, parting": 1.83, "H–Cl, forming": 1.31, "Mo–O, forming": 1.96}, "reaction_energy_with_the_by_product_in_the_gas_eV": {"r²SCAN+rVV10": -0.2, "rev-vdW-DF2": -0.15, "optB88-vdW": -0.4, "HSE06-D3(BJ)": -0.35, "spread": "0.25 eV (125%)"}, "the_same_with_the_product_settled_to_a_lower_form_which_the_rates_do_not_use_eV": {"r²SCAN+rVV10": -0.67, "rev-vdW-DF2": -0.5, "optB88-vdW": -0.65, "HSE06-D3(BJ)": -0.72, "spread": "0.22 eV (33%)"}, "desorption_barrier_of_the_by_product_eV": {"r²SCAN+rVV10": 0.34, "rev-vdW-DF2": 0.31, "optB88-vdW": 0.4, "HSE06-D3(BJ)": 0.37, "spread": "0.09 eV (26%)"}, "vibrations": "calculated", "log10_prefactor_per_second_at_400_C": 13.3, "notes_on_the_results": {"doubts": ["Another proposed path, which might be lower, came to nothing in DFT."]}}, "other_reactions": [{"equation": "MoCl₅ → MoCl₄* + Cl*", "no_result": "DFT followed it, but its top, its product or its rate was unsound, so its values are left out. As calculated it wasn't clearly faster than those that are given, though it might be."}]}}, "inhibitor_on_the_clean_surfaces": {"TiN(100)": {"cell": "1.16 nm², 104 atoms before the gas, 3×3 k-points and 510 eV", "whole_molecule": {"held_by": "1 bond between its N and the face's Ti", "shortest_distances_Å": {"its N to the face's Ti": 2.37}, "bader_charge_of_the_bound_molecule_e": -0.09, "binding_energy_eV": {"r²SCAN+rVV10": -1.52, "rev-vdW-DF2": -1.3, "optB88-vdW": -1.48, "spread": "0.22 eV (14%)"}, "vibrations": "calculated", "desorption": {"log10_prefactor_per_second_at_400_C": 18.1, "log10_rate_constant_per_second": {"r²SCAN+rVV10": [4.6, 7.7, 9.6], "rev-vdW-DF2": [6.8, 9.3, 10.9], "optB88-vdW": [5.1, 8.0, 9.8], "spread": [2.2, 1.6, 1.3]}}}, "fastest_reaction_by_r²SCAN+rVV10_at_400_C": {"equation": "toluidine → C₇H₈N* + H*, by N–H scission, with the H going to the face's N", "doubts": ["Some of these results are doubtful; see the notes after them."], "sort": "scission of its N–H bond at the face's N", "lengths_at_its_top_Å": {"N–H, parting": 1.39, "H–N, forming": 1.25}, "bader_charge_of_the_gas's_atoms_at_its_end_e": -0.32, "reaction_energy_eV": {"r²SCAN+rVV10": -0.82, "rev-vdW-DF2": -0.53, "optB88-vdW": -0.71, "spread": "0.29 eV (35%)"}, "vibrations": "calculated and estimated", "log10_prefactor_per_second_at_400_C": 13.3, "notes_on_the_results": {"doubts": ["By r²SCAN+rVV10 at 400 °C its H could return within a second, so its rate holds only if that H is carried off."]}}, "other_reactions": [{"equation": "toluidine → C₇H₈N* + H*, by C–H scission, with the H going to the face's N", "r²SCAN+rVV10": {"reaction_energy_eV": -0.47}, "notes_on_the_results": {"doubts": ["At 400 °C its product mostly falls back."]}}, {"equation": "toluidine → C₇H₈N* + H*, by C–H scission, on the face's metal atoms", "doubts": ["Some of these results are doubtful; see the notes after them."], "r²SCAN+rVV10": {"reaction_energy_eV": -0.66}, "notes_on_the_results": {"doubts": ["Its reaction energy is that of a lower form of the product, to which no way was calculated."]}}]}, "SiO₂": {"cell": "1.45 nm², 101 atoms before the gas, 1×1 k-points and 540 eV", "whole_molecule": {"held_by": "1 hydrogen bond between its N and the face's H", "shortest_distances_Å": {"its N to the face's H": 1.78}, "bader_charge_of_the_bound_molecule_e": 0.1, "binding_energy_eV": {"r²SCAN+rVV10": -1.15, "rev-vdW-DF2": -1.1, "optB88-vdW": -1.37, "HSE06-D3(BJ)": -1.28, "ωB97M-V": -1.18, "spread": "0.27 eV (23%)"}, "vibrations": "calculated", "desorption": {"log10_prefactor_per_second_at_400_C": 18.4, "log10_rate_constant_per_second": {"r²SCAN+rVV10": [8.5, 10.7, 12.1], "rev-vdW-DF2": [9.0, 11.1, 12.4], "optB88-vdW": [6.3, 9.0, 10.7], "HSE06-D3(BJ)": [7.2, 9.7, 11.3], "ωB97M-V": [8.2, 10.5, 11.9], "spread": [2.7, 2.1, 1.7]}}}, "fastest_reaction_by_r²SCAN+rVV10_at_400_C": {"equation": "OH* + toluidine → C₇H₈N* + H₂O", "sort": "condensation of its N–H with the face's O–H group", "lengths_at_its_top_Å": {"N–H, parting": 1.24, "Si–O, parting": 2.08, "H–O, forming": 1.28, "Si–N, forming": 1.84}, "reaction_energy_with_the_by_product_in_the_gas_eV": {"r²SCAN+rVV10": 0.06, "rev-vdW-DF2": 0.05, "optB88-vdW": -0.12, "HSE06-D3(BJ)": -0.11, "ωB97M-V": -0.03, "spread": "0.18 eV"}, "desorption_barrier_of_the_by_product_eV": {"r²SCAN+rVV10": 0.53, "rev-vdW-DF2": 0.48, "optB88-vdW": 0.53, "HSE06-D3(BJ)": 0.5, "ωB97M-V": 0.49, "spread": "0.05 eV (9%)"}, "vibrations": "calculated", "log10_prefactor_per_second_at_400_C": 12.2}, "other_reactions": [{"equation": "toluidine → C₇H₈N* + H*, by N–H scission, opening one of the face's Si–O bonds", "r²SCAN+rVV10": {"reaction_energy_eV": -0.32}, "notes_on_the_results": {"doubts": ["At 400 °C its product mostly falls back."]}}]}}, "inhibitor_layers": {"TiN(100)": {"form": "a layer of C₇H₈N from toluidine, held by N–Ti bonds (toluidine → C₇H₈N* + ½ H₂)", "doubts": ["Some of these results are doubtful; see the notes after them."], "molecules_in_the_cell": 10, "molecules_per_nm2": 5.6, "height_Å": 7.7, "bonds_to_the_face": {"N–Ti": {"for_each_molecule": 1.0, "mean_Å": 1.96}}, "share_of_the_face_hidden_from_above": 1.0, "widest_opening_from_above_Å": 0.0, "widest_opening_with_one_missing_Å": 1.4, "energy_of_adding_the_first_eV": {"r²SCAN+rVV10": -1.39, "rev-vdW-DF2": -1.08, "optB88-vdW": -1.31, "spread": "0.31 eV (22%)"}, "notes_on_the_results": {"doubts": ["The program warned of the cell with 11 molecules (density in vacuum)."]}}, "SiO₂": {"form": "a layer of C₇H₈N from toluidine, held by N–Si bonds, in place of some of the face's OH (toluidine + OH* → C₇H₈N* + H₂O)", "molecules_in_the_cell": 5, "molecules_per_nm2": 3.4, "height_Å": 4.8, "bonds_to_the_face": {"N–Si": {"for_each_molecule": 1.0, "mean_Å": 1.7}}, "hydrogen_bonds": {"the face's O–H to its N": {"for_each_molecule": 0.2, "mean_Å": 1.83}, "its N–H to the face's O": {"for_each_molecule": 0.2, "mean_Å": 2.17}}, "share_of_the_face_hidden_from_above": 0.85, "widest_opening_from_above_Å": 3.5, "widest_opening_with_one_missing_Å": 3.7, "face's_protons_left_in_the_cell": {"O–H": 1}, "energy_of_adding_the_first_eV": {"r²SCAN+rVV10": 0.06, "rev-vdW-DF2": 0.05, "optB88-vdW": -0.11, "HSE06-D3(BJ)": -0.11, "ωB97M-V": -0.03, "spread": "0.17 eV"}, "notes_on_the_results": {"doubts": ["By r²SCAN+rVV10 this form wouldn't be taken up in 100 s at 100 Pa and then stay for a second, between 100 and 300 °C, so the layer may not form.", "At 200 °C, with the inhibitor at 100 Pa and what it gives off at 0.1 Pa, this layer's free energy is about 0.4 eV a cell above that of a layer of 1 molecule, by r²SCAN+rVV10 and a lone molecule's thermal terms. So it would fill only with more of the inhibitor, or less of that gas."]}}}, "precursor_on_a_full_layer": {"TiN(100)": {"cell": "1.78 nm², with 320 atoms in the slab and its layer, 2×2 k-points and a cutoff of 510 eV", "doubts": ["Some of these results are doubtful; see the notes after them."], "whole_molecule": {"held_by": "the charge that it has traded with the surface, with no bond or hydrogen bond, going by distances", "shortest_distances_Å": {"its Mo to an inhibitor's H": 2.7}, "height_of_its_Mo_above_the_undisturbed_layer's_highest_heavy_atom_Å": 3.1, "bader_charge_of_the_bound_molecule_e": -0.68, "binding_energy_eV": {"r²SCAN+rVV10": -1.34, "rev-vdW-DF2": -1.01, "optB88-vdW": -1.27, "spread": "0.33 eV (25%)"}, "vibrations": "estimated", "desorption": {"log10_prefactor_per_second_at_400_C": 16.8, "log10_rate_constant_per_second": {"r²SCAN+rVV10": [5.3, 7.9, 9.5], "rev-vdW-DF2": [8.5, 10.4, 11.5], "optB88-vdW": [6.0, 8.4, 9.9], "spread": [3.2, 2.5, 2.0]}}}, "notes_on_the_results": {"doubts": ["The bound precursor is partly or wholly an ion, with no bond to the face or the layer. Such ions repel, so this binding holds only for about one to a cell, and doesn't show that they would fill the sites. No hybrid checked that transfer of charge, which semilocal functionals tend to overstate."]}}, "SiO₂": "It wasn't calculated, since this layer isn't shown to stay at any of these temperatures, by any of the methods."}, "precursor_on_a_layer_with_one_molecule_missing": {"TiN(100)": {"cell": "1.78 nm², with 304 atoms in the slab and its layer, 2×2 k-points and a cutoff of 510 eV", "doubts": ["Some of these results are doubtful; see the notes after them."], "whole_molecule": {"held_by": "the charge that it has traded with the surface, with no bond or hydrogen bond, going by distances", "shortest_distances_Å": {"its Cl to an inhibitor's H": 2.67}, "height_of_its_Mo_above_the_undisturbed_layer's_highest_heavy_atom_Å": 2.4, "bader_charge_of_the_bound_molecule_e": -0.72, "binding_energy_eV": {"r²SCAN+rVV10": -1.47, "rev-vdW-DF2": -1.1, "optB88-vdW": -1.36, "spread": "0.37 eV (25%)"}, "vibrations": "estimated", "desorption": {"log10_prefactor_per_second_at_400_C": 16.8, "log10_rate_constant_per_second": {"r²SCAN+rVV10": [4.0, 6.9, 8.7], "rev-vdW-DF2": [7.6, 9.7, 11.0], "optB88-vdW": [7.8, 9.4]}}}, "notes_on_the_results": {"doubts": ["The bound precursor is partly or wholly an ion, with no bond to the face or the layer. Such ions repel, so this binding holds only for about one to a cell, and doesn't show that they would fill the sites. No hybrid checked that transfer of charge, which semilocal functionals tend to overstate."]}}, "SiO₂": "It wasn't calculated, since this layer isn't shown to stay at any of these temperatures, by any of the methods."}, "comparison": {"about": "These are calculated steps on ideal slabs, and no forecast of whether or where a film grows, even where the methods agree. A rule that we built on such steps called 22 of 50 published cases of selective deposition rightly (44%), where always saying “no selectivity” gets 25. What follows comes from the same states as the rates above. The precursor's uptake is how often an empty site gains it for at least a second. Where the bound molecule stays that long, every collision is assumed to count, less any that a calculated saddle before that state turns back. Otherwise it's the collisions times the chance of its likeliest reaction that leaves its central atom there. It has a range where a product can fall back or carry that atom off, or where the whole molecule, if it ignored its neighbours, would fill most sites but leaves within a second, as the further step that uses that state up takes a second or no time. Where r²SCAN+rVV10 has a by-product leave within that second, its calculated exit is the further step, and gives no range. By our own criterion the inhibitor stays where a lone molecule takes the layer's form within 100 s at 100 Pa, and then can't return to the gas within a second. A form that loses an H to a metal, or an acidic one to a bare metallic nitride's N or a metal's adsorbed O (whose hop to the metal is assumed), stays instead unless it's over 0.2 eV uphill in free energy, with that H adsorbed or gone as H₂ at 0.1 Pa, and always where we lack the H's energy. The layer is then taken to be complete, unless heat removes one of its molecules, or takes one over the top of a scission on a metal (other than a β hydrogen's), within a second, which may only thin it, and the precursor then has no rate. Nor has it where a form that wouldn't last crosses such a top, or loses one of two fragments other than H, sooner than it returns to the gas. Otherwise, where no form stays the surface is taken to be clean, though a few molecules may still break there, and where only another form does, whose layer wasn't calculated, the precursor has no rate. A layer is full by our own cut-off on what a further molecule gains, and a missing molecule's site is as it was before the inhibitor came. Further bonds, cross-links and reactions of a molecule's leftover ligands are left out, and only a few sorts of loss were searched. A form that has given off a by-product is assumed not to return, though on a hydroxylated oxide it might, by taking a neighbouring OH's proton.", "the_inhibitor's_fate": {"TiN(100)": {"note": "These leave out its decomposition, which has no calculated rate.", "r²SCAN+rVV10": ["stays unless it decomposes", "stays but may not fill its layer", "stays but may not fill its layer"], "rev-vdW-DF2": ["stays but may not fill its layer", "stays but may not fill its layer", "stays but may not fill its layer"], "optB88-vdW": ["stays unless it decomposes", "stays but may not fill its layer", "stays but may not fill its layer"]}, "SiO₂": {"r²SCAN+rVV10": ["reacts too slowly to stay", "reacts too slowly to stay", "reacts too slowly to stay"], "rev-vdW-DF2": ["reacts too slowly to stay", "reacts too slowly to stay", "reacts too slowly to stay"], "optB88-vdW": ["reacts too slowly to stay", "reacts too slowly to stay", "reacts too slowly to stay"], "HSE06-D3(BJ)": ["reacts too slowly to stay", "reacts too slowly to stay", "reacts too slowly to stay"], "ωB97M-V": ["reacts too slowly to stay", "reacts too slowly to stay", "reacts too slowly to stay"]}}, "log10_of_the_precursor's_uptake_on_TiN(100)_over_that_on_SiO₂": {"without the inhibitor": {"r²SCAN+rVV10": [1.0, 1.8, 2.2], "rev-vdW-DF2": [2.0, 2.5], "optB88-vdW": [0.0, 0.4, 1.0]}}, "at_400_C": {"the inhibitor": "By r²SCAN+rVV10, on TiN(100) the inhibitor stays but may not fill its layer, and on SiO₂ it reacts too slowly to stay. On TiN(100) the layer's form lasts only if the H that it loses is carried off. On TiN(100) the full layer's free energy is about 0.5 eV a cell above that of 8 of its 10 molecules, with its by-product at 0.1 Pa, so it may not fill. On TiN(100) no rate is given for the layer's loss by heat or H₂.", "without the inhibitor": "By r²SCAN+rVV10, on TiN(100) the precursor binds by 6.6 eV and stays, and is assumed to be taken up at every collision, which is an upper limit, as any barrier on its way in is left out. On SiO₂ the precursor is taken up by reacting (O–H* + MoCl₅ → O–MoCl₄* + HCl), at about 10^2 s⁻¹. On SiO₂ that reaction may have an easier way than the one that is given, so the rate may be too low. Its calculated uptake is at least tenfold faster on TiN(100) by r²SCAN+rVV10 and rev-vdW-DF2, but within tenfold on the two by optB88-vdW. It's over 1 s⁻¹ on both by all 3 methods."}}, "run_times": {"about": "Measured hours of all the calculations that this pair draws on, most of which other records share. A card is a GPU.", "programs": ["dft", "dft", "PET-MAD-S 1.6.0", "simple-dftd3 1.7"], "r²SCAN+rVV10": {"core_hours": 1618.28}, "rev-vdW-DF2": {"core_hours": 175.54}, "optB88-vdW": {"core_hours": 198.55}, "HSE06-D3(BJ)": {"core_hours": 24.02, "card_hours": 0.07}, "ωB97M-V": {"core_hours": 55.69, "card_hours": 0.02}, "searches, and other runs": {"core_hours": 613.13, "card_hours": 0.26}}}